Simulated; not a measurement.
{"formula": "Na3AgO2", "space_group": "Ibam", "property": "point defect", "of": {"defect": "interstitial O"}, "method": {"name": "DD-RSH-CAM supercell at one k-point, with the atoms held where r²SCAN left them after a search in PBEsol, and corrected for its size", "program": "VASP 6.6.1, with our DFT code for the band gap and the permittivities, and pydefect 0.10.1 for the correction"}, "notes": ["Charges from 0 to −2 were calculated, in a supercell of 60 atoms whose images lie 10.2 Å apart. There, at one mean-value k-point, away from Γ, VASP relaxed nine defect structures with PBEsol, and then, with r²SCAN, the best at each charge that the defect held. A relaxation stops, often at its first step in the second functional, once it is predicted to gain under 4 meV more in the first or 8 meV in the second, and that gain is counted. One that runs out of steps may have up to 50 meV left. The size correction (after Kumagai and Oba) uses a static permittivity of 6.8 to 7.1 by axis.", "Each charge's spin was chosen at a k-point that splits degenerate levels, and in PBEsol unless another came close there, so a higher one may be the true one. Only its likeliest places were calculated, so a lower one may have been missed. Only the nearest neighbours are listed, so longer bonds may be left out.", "In our tests on nine oxides of Zn, Cd or main-group metals, DD-RSH-CAM's gap was always wider than the measured one, by 0.7 eV on average. So this gap may be too wide, and levels may lie nearer one edge or both than is given.", "The remaining notes are on the crystal's structure and ground state.", "r²SCAN puts Cu's and Ag's filled d levels too high, so such a compound's gap is typically 0.8 to 1.5 eV too narrow, and can close."], "caution": "Some of these results are doubtful; see the notes after them.", "values": {"host_band_gap_eV": 3.58, "stable_charges": [0, -1], "further_charges_may_be_stable": true, "transition_levels": [{"charges": "0/-1", "above_valence_band_eV": 2.36, "below_conduction_band_eV": 1.21}]}, "structure": {"cell": {"a": 5.432, "b": 10.843, "c": 5.882}, "sites": [["Na", "4a", 0, 0, 0.25], ["Na", "8g", 0, 0.2604, 0.25], ["Ag", "4d", 0.5, 0, 0], ["O", "8j", 0.2258, 0.1353, 0]], "relaxed_in": "r²SCAN", "starting_structure": "a measured one from the Crystallography Open Database"}, "ground_state": {"method": "r²SCAN", "program": "our DFT code", "energy_above_hull_meV_per_atom": 0, "magnetic_order": "none"}, "notes_on_the_results": {"notes": ["VASP then ran DD-RSH-CAM on three of the defect's structures and on the perfect cell, with the atoms held. Those are the states that were stable in r²SCAN or might become so, and the hybrid hasn't tested any other charge. The valence-band top is the perfect cell's highest level, moved by r²SCAN's step from its k-point to the true top, and the gap of 3.6 eV is DD-RSH-CAM's by our DFT code. DD-RSH-CAM's share of exact exchange falls from 100% at short range to 27% at long range, which is the inverse of the crystal's electronic permittivity, and is half way between at 0.4 Å.", "As the Fermi level rises through the gap, the defect's charge goes from 0 to −1. (0/−1) lies 2.36 eV above the valence-band top and 1.21 eV below the conduction-band bottom. No positive state was found to be stable in the gap.", "Counting from the valence-band top, the study from r²SCAN's energies, in HSE06's gap of 2.3 eV, has (0/−1) at 0.93 eV. That puts (0/−1) 1.34 eV below HSE06's conduction-band bottom.", "At a charge of −1, with one unpaired electron and 67% of the atoms' spin on one O, it has 1 Ag at 2.13 Å and 6 Na at 2.27 to 2.33 Å. At a charge of 0, it has 1 O at 1.49 Å, and one O atom has moved 0.7 Å away from it.", "At a charge of 0, DD-RSH-CAM leaves a force of 1.4 eV/Å, net of any in the perfect cell, on an atom, so that state might gain up to some tenths of an eV by relaxing.", "No run was made at a positive charge, since the search stops where PBEsol shows no level of the defect's own for more holes, so such a state isn't ruled out.", "The remaining notes are on the crystal's structure and ground state.", "Learned potentials relaxed some other structures of this formula and put them higher, and DFT didn't calculate them, so one may still be lower."], "on_the_method": {"known_error": "This sort of defect wasn't checked systematically, but donors' levels deeper than 0.1 eV were 0.4 eV from measured ones on average, and anion vacancies' 0.2 eV."}}, "run_times": {"this_property": ["Our DFT code, r²SCAN DFPT permittivity and Born charges with their ground state (12 atoms, 96 k-points, further k-points of its own for the field's response): 19 s on 16 vCPUs (AMD EPYC).", "Our DFT code, RPA@r²SCAN dielectric matrix at one q-point with its ground state (12 atoms, 4 k-points, 723 empty bands, 150 eV screening cutoff): 21 s on 16 vCPUs (Intel Xeon).", "Our DFT code, DD-RSH-CAM single point (12 atoms, 75 k-points): 47 s on 16 vCPUs (AMD EPYC).", "Our DFT code, DD-RSH-CAM's screened stand-in single point with band energies (12 atoms, 75 k-points, bands at 1 k-point): 51 s on 16 vCPUs (AMD EPYC).", "Our DFT code, r²SCAN single point (12 atoms, 72 k-points): 8 s on 4 vCPUs (AMD EPYC).", "Our DFT code, HSE06 single point with band energies (12 atoms, 75 k-points, bands at 1 k-point): 37 s on 16 vCPUs (AMD EPYC).", "Our DFT code, r²SCAN single point with band energies (12 atoms, 135 k-points, bands at 4 k-points): 12 s on 4 vCPUs (AMD EPYC).", "Our DFT code, r²SCAN DFPT Γ-point phonons, permittivity and Born charges with their ground state (12 atoms, 96 k-points, further k-points of its own for the field's response): 38 s on 16 vCPUs (AMD EPYC).", "pydefect, finite-size charge corrections, 8 runs: 2 to 3 s each on 4 vCPUs, summing to 17 s.", "Its runs, timed or not, include those on the perfect crystal, and the semilocal search for the defect's structures."]}}